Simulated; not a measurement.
{"formula": "Co2ZnGa5", "space_group": "P4_2/m", "property": "relaxed structure and formation energy", "method": {"name": "r²SCAN", "program": "dft", "known_error": "On magnetic metals in our tests, it missed measured formation enthalpies by 0.08 eV per atom and volumes by 2% on average. Its competing phases and elements may have used any of our builds. Put on one zero, their energies agreed within 0.13 meV per atom in nine of ten, but about one magnetic run in fifty ended in another state."}, "notes": ["A learned potential took the relaxation's first steps, and DFT finished it. No distortion of lower symmetry was looked for, except any that an order of spins or orbitals brings, so the crystal may be unstable against one.", "The hull is built from a list of measured and predicted phases of these elements, in the same method. Most of those were relaxed by a learned potential and then loosely by DFT, which in a few left the potential's cell as it was.", "In our tests the cohesive energies of 22 transition metals missed by 0.4 eV per atom on average, and a compound carries its elements' errors in proportion.", "The states at the Fermi level are averaged over about 0.1 eV.", "A label such as Ga1 counts that element's sites, in the structure's order.", "The formation energy is relative to ferromagnetic fcc Co (lower in r²SCAN than its usual form), hcp Zn and α-Ga.", "Our list of phases has no other structure of this formula, so none was compared.", "r²SCAN puts the magnetic metals Cr, Fe and Co too low in energy beside many of their compounds, so one that has been made can seem unstable, most of all where that element is among its competing phases. In our tests, the formation energies of CoSb, Co₂P, Zr₂Co, HfCo₂, FeGe, FeSi and Cr₃Si lay about 0.1 to 0.2 eV per atom above measured ones, but those of Pt's alloys with Cr or Fe (CrPt₃, FePt, FePt₃ and Fe₃Pt) lay about as far below."], "caution": "Some of these results are doubtful; see the notes after them.", "structure": {"cell": {"a": 6.22, "c": 6.288}, "sites": [["Co", "4j", 0.1588, 0.3525, 0], ["Zn", "2a", 0, 0, 0], ["Ga", "2b", 0.5, 0.5, 0], ["Ga", "8k", 0.148, 0.6633, 0.2394]], "relaxed_in": "r²SCAN", "before_relaxation": {"source": "a guess, made by putting other elements into another crystal's structure, and relaxing or resizing it with learned potentials", "space_group": "P4_2/m", "cell": {"a": 6.212, "c": 6.277}, "sites": [["Co", "4j", 0.1587, 0.3526, 0], ["Zn", "2a", 0, 0, 0], ["Ga", "2b", 0.5, 0.5, 0], ["Ga", "8k", 0.1484, 0.6627, 0.2397]]}}, "values": {"formation_energy_eV_per_atom": -0.193, "energy_above_hull_meV_per_atom": 0, "cohesive_energy_eV_per_atom": 3.33, "band_gap_eV": 0.0, "states_at_fermi_level_per_eV_per_atom": 0.21, "unenhanced_sommerfeld_coefficient_mJ_per_K2_per_mol_of_atoms": 0.49, "density_g_per_cm3": 7.26, "volume_Å3_per_atom": 15.21, "magnetic_order": "ferromagnetic", "kind_of_order_is_decided_in_this_method": true, "net_moment_μB_per_formula_unit": 0.91, "dimensions_of_bonding": 3, "is_polar": false, "nearest_neighbours_Å": {"Co–Ga": 2.31, "Co–Zn": 2.4}, "neighbours": {"Co": "7 Ga at 2.31 to 2.45 Å, 1 Zn at 2.40 Å and 1 Co at 2.70 Å", "Zn": "2 Co at 2.40 Å (180° apart) and 8 Ga (4 at 2.74 and 4 at 2.81 Å)", "Ga1": "2 Co at 2.31 Å (180° apart) and 8 Ga (4 at 2.84 and 4 at 2.92 Å)", "Ga2": "3 Co (1 at 2.35, 1 at 2.43 and 1 at 2.45 Å), 2 Zn at 2.74 and 2.81 Å and 4 Ga at 2.74 to 3.01 Å"}, "shortest_distances_of_other_pairs_Å": {"Zn–Zn": 3.14}, "lowest_mixture_of_other_formulas": [{"formula": "Co4ZnGa11", "space_group": "P2/m", "share_of_atoms": 0.667, "formation_energy_eV_per_atom": -0.19, "structure_is_from": "the Materials Project"}, {"formula": "CoZnGa2", "space_group": "P4_2/mnm", "share_of_atoms": 0.333, "formation_energy_eV_per_atom": -0.173, "structure_is_from": "our own calculations"}], "energy_above_that_mixture_meV_per_atom": -9}, "notes_on_the_results": {"notes": ["The relaxed crystal is itself among the listed phases, one built by analogy with a form of Co₂ZnIn₅.", "DFT often gives a metal weak moments that the real one lacks, so this one's may not be real.", "Its electrons could fill whole bands, but these overlap the next by at least 0.92 eV."]}, "run_times": {"relaxation_and_ground_state": ["The learned potential PET-OMat, first guess at the structure, which DFT may not use (16 atoms): 10 s on 4 vCPUs (AMD EPYC).", "r²SCAN single point, 2 runs (16 atoms): 16 s (36 k-points, spin-polarised) and 21 s (200 k-points, light settings) on 4 vCPUs (AMD EPYC).", "r²SCAN single point, 15 runs (spin-polarised): from 12 s (16 atoms, 200 k-points, light settings) to 2.6 min (64 atoms, 128 k-points) on 16 vCPUs (AMD EPYC), summing to 10 min.", "r²SCAN relaxation, 3 runs (spin-polarised): from 21 s (16 atoms, 144 k-points, 6 steps) to 3.6 min (64 atoms, 128 k-points, 4 steps) on 16 vCPUs (AMD EPYC), summing to 5.7 min.", "r²SCAN single point, 2 runs (16 atoms, 200 k-points, spin-polarised, light settings): 2.7 to 6.4 min each on 16 vCPUs.", "r²SCAN single point with band energies, 2 runs (16 atoms, 512 k-points, spin-polarised): 40 s (bands at 50 k-points) and 42 s (bands at 134 k-points) on 16 vCPUs (AMD EPYC).", "Together these used 7.1 vCPU-hours."]}}